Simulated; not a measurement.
{"formula": "Na2SrBr4", "space_group": "Imma", "property": "band gap", "method": {"name": "HSE06, without phonons or spin–orbit coupling, but for the values that name the coupling", "program": "dft"}, "notes": ["The change that spin–orbit coupling makes to the gap is from HSE06 made self-consistent with it."], "structure": {"cell": {"a": 8.527, "b": 9.01, "c": 12.147}, "sites": [["Na", "4c", 0.25, 0.25, 0.25], ["Na", "4e", 0, 0.25, 0.6418], ["Sr", "4a", 0, 0, 0], ["Br", "8h", 0, 0.0233, 0.2473], ["Br", "8i", 0.2403, 0.25, 0.0039]], "relaxed_in": "r²SCAN+rVV10", "starting_structure": "a calculated one from the Alexandria database"}, "values": {"band_gap_eV": 5.48, "gap_type": "direct", "valence_top_at": "Γ", "conduction_bottom_at": "Γ", "least_direct_gap_eV": 5.48, "band_gap_with_spin_orbit_eV": 5.35, "least_direct_gap_with_spin_orbit_eV": 5.35}, "ground_state": {"method": "r²SCAN+rVV10", "program": "dft", "energy_above_hull_meV_per_atom": 57, "band_gap_eV": 4.87, "magnetic_order": "none"}, "notes_on_the_results": {"on_the_method": {"known_error": "In our tests on ten ionic halides to which it gave 4 to 6 eV, HSE06 was 1.1 to 2.6 eV narrower than the measured band gap."}}, "run_times": {"this_property": ["HSE06 single point with band energies, 2 runs (14 atoms): 9 s (16 k-points, bands at 3 k-points) and 9 s (2×2×2 k-mesh, bands at 1 k-point) on 16 vCPUs.", "r²SCAN+SOC single point with band energies (14 atoms, 16 k-points, with a search for the band edges over many further k-points): 18 s on 16 vCPUs (Intel Xeon).", "HSE06+SOC single point (14 atoms, 2×2×2 k-mesh): 16 s on 16 vCPUs (AMD EPYC).", "r²SCAN single point, 2 runs (14 atoms): 16 s (3×3×3 k-mesh) and 35 s (96 k-points) on 4 vCPUs (Intel Xeon).", "r²SCAN single point with band energies (14 atoms, 3×3×3 k-mesh, bands at 55 k-points): 5 s on 16 vCPUs (AMD EPYC).", "r²SCAN single point with band energies (14 atoms, 3×3×3 k-mesh, bands at 4 k-points): 12 s on 4 vCPUs (Intel Xeon).", "Together these used 19 vCPU-minutes."]}}